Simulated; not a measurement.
{"formula": "HgCd7Te8", "space_group": "F-43m", "property": "a calculation that gave no result", "of": {"calculation": "a search for hops in a learned potential", "settings": {"ion": "Te", "by": "vacancy"}}, "method": {"name": "a search for hops in a learned potential, for the crystal as relaxed in r²SCAN+rVV10", "program": "UPET 0.3.1, and the DFT code"}, "notes": ["The remaining notes are on the crystal's structure and ground state.", "Without spin–orbit coupling, a narrow gap in r²SCAN+rVV10 of a compound of Sb, Te, Hg or Tl can be too wide as well as too narrow.", "With spin–orbit coupling a gap in r²SCAN+rVV10 is usually too narrow, so it needn't be nearer the real one than the gap without."], "caution": "The crystal's structure or ground state is in some doubt; see the notes after the results.", "structure": {"cell": {"a": 13.037}, "sites": [["Hg", "4a", 0, 0, 0], ["Cd", "4b", 0.5, 0.5, 0.5], ["Cd", "24g", 0.0003, 0.25, 0.25], ["Te", "16e", 0.375, 0.375, 0.375], ["Te", "16e", 0.8747, 0.8747, 0.8747]], "relaxed_in": "r²SCAN+rVV10", "starting_structure": "an ordered model of a disordered alloy, made by putting other elements into a structure from the Materials Project or the Crystallography Open Database and relaxing it with the learned potential PET-OMat"}, "ground_state": {"method": "r²SCAN+rVV10", "program": "dft", "energy_above_hull_meV_per_atom": 2, "magnetic_order": "none"}, "notes_on_the_results": {"notes": ["No barrier is given for Te by vacancies, since the search in the learned potential failed to reach the saddle of a hop that may decide the barrier, and a second search, in PET-OMat, gave no sound path either. So DFT had no sound path to calculate. The search ran in the learned potential PET-MAD, in a supercell of 64 atoms that repeats every 13.0 Å, with the crystal's lattice held. The vacancy and its saddles were then relaxed again in a cell of 256 atoms (22.6 Å), whose energies are given. The potential has no notion of charge. The vacancy is lowest at Te2 (1 atom of Hg has moved 2.1 Å). It is 0.38 eV higher at Te1. Energies are counted from the vacancy's lowest form. The vacancy's lowest hops are one from Te2 to Te1, of 4.61 Å along ⟨110⟩, with its saddle at 1.51 eV (1.85 in the smaller cell); one from Te1 to Te1, of 4.61 Å along ⟨110⟩, at 1.57 eV; another from Te1 to Te1, of 4.61 Å along ⟨110⟩, at 1.60 eV; one from Te2 to Te2, of 4.60 Å along ⟨110⟩, at 1.67 eV in the smaller cell; one from Te2 to Te1, of 6.51 Å along ⟨100⟩, at 3.09 eV. A saddle that is given only for the smaller cell couldn't be followed into the larger. Of 7 candidate hops, 5 were followed to a saddle. As the potential relaxes them, without DFT, the hops that it followed to a saddle cross the crystal in all three directions at 1.51 eV, which is at best an upper limit. That figure doesn't count as a value. Halfway along, and roughly relaxed by the potential in the smaller cell, one hop whose saddle wasn't reached lies at 1.77 eV. The search broke down there, so that is no result. The search was then repeated with PET-OMat as the potential. As the potential relaxes them, without DFT, the hops that it followed to a saddle cross the crystal in all three directions at 1.21 eV, which fails a check and may be far off. That figure doesn't count as a value. Halfway along, and roughly relaxed by the potential in the smaller cell, one hop whose saddle wasn't reached lies at 1.70 eV. The search broke down there, so that is no result. Its band had its highest image at 2.72 eV when given up, which is no result either. Every barrier, place, length and energy here, but the perfect crystal's, comes from structures that the learned potential relaxed and DFT didn't. Fixed settings of the search for hops, unless a run says otherwise: BFGS relaxes the defect's forms to 0.015 eV/Å or for 150 steps, whichever comes first. A band starts with 5 to 9 images between its ends, and has springs of 1 eV/Å² and the improved tangent. FIRE moves it to 0.3 eV/Å or for 25 steps, and then, with its top image climbing and looser limits for the others, to 0.04 eV/Å or for 80 steps. A band that passes a resting place is split there. A top image that hasn't settled is then moved on its own, by BFGS. A hop is given up if its ends relax to other places, if over 0.12 eV/Å is left on its top image, or if an atom jumps over 2.2 Å between images. In a larger cell BFGS relaxes each form and saddle to 0.01 eV/Å or for 110 steps, with a saddle kept from moving along its band. Any band still running 120 minutes into the search is stopped, and so is any relaxation at 180 minutes. Within one search, any second potential only recalculates the energies, with no atom moved, and its figures aren't given here.", "The remaining notes are on the crystal's structure and ground state.", "The ground state's band edges weren't searched for again with spin–orbit coupling, so its gap with that may be too wide."]}, "run_times": {"this_calculation": ["The learned potential PET-MAD, relaxations and nudged elastic bands for a vacancy's hops (63 atoms, at least 5 paths, minima and saddles relaxed again with 255 atoms): 12 min on 16 vCPUs (AMD EPYC).", "The learned potential PET-OMat, relaxations and nudged elastic bands for a vacancy's hops (63 atoms, at least 6 paths, minima and saddles relaxed again with 255 atoms): 7.5 min on 16 vCPUs (AMD EPYC).", "Together these used 5.2 vCPU-hours."]}}